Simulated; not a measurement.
{"formula": "Ti2Pt2GeSi", "space_group": "Pm", "property": "band gap", "method": {"name": "HSE06, without phonons or spin–orbit coupling, but for the values that name the coupling", "program": "dft", "known_error": "In our tests on nine compounds of Pd, Pt or Ir without moments, none an oxide, fluoride or chloride, HSE06 missed the measured gap by 0.3 eV on average, either way."}, "notes": ["The change that spin–orbit coupling makes to the gap is from HSE06 made self-consistent with it.", "HSE06's band edges weren't searched for again with the coupling, so its gap with that may really be narrower.", "Coordinates of k are in the reciprocal axes of the conventional cell."], "caution": "The crystal's structure or ground state is in some doubt; see the notes after the results.", "structure": {"cell": {"a": 10.231, "b": 4.175, "c": 10.234, "beta": 109.45}, "sites": [["Ti", "1a", 0, 0, 0], ["Ti", "1a", 0.2484, 0, 0.7461], ["Ti", "1a", 0.4968, 0, 0.4967], ["Ti", "1a", 0.7458, 0, 0.2471], ["Ti", "1b", 0.1223, 0.5, 0.3737], ["Ti", "1b", 0.3727, 0.5, 0.1227], ["Ti", "1b", 0.6248, 0.5, 0.8726], ["Ti", "1b", 0.8713, 0.5, 0.6212], ["Pt", "1a", 0.2509, 0, 0.4972], ["Pt", "1a", 0.4959, 0, 0.2503], ["Pt", "1a", 0.7533, 0, 0.002], ["Pt", "1a", 0.9977, 0, 0.7474], ["Pt", "1b", 0.1239, 0.5, 0.1284], ["Pt", "1b", 0.3741, 0.5, 0.8676], ["Pt", "1b", 0.6187, 0.5, 0.6184], ["Pt", "1b", 0.867, 0.5, 0.3682], ["Ge", "1a", 0.4987, 0, 0.9977], ["Ge", "1a", 0.7474, 0, 0.7476], ["Ge", "1a", 0.997, 0, 0.4964], ["Ge", "1b", 0.1239, 0.5, 0.874], ["Si", "1a", 0.2478, 0, 0.2486], ["Si", "1b", 0.3728, 0.5, 0.6213], ["Si", "1b", 0.6209, 0.5, 0.3717], ["Si", "1b", 0.8737, 0.5, 0.1236]], "relaxed_in": "r²SCAN", "starting_structure": "a calculated one from the Open Quantum Materials Database"}, "values": {"band_gap_eV": 1.65, "gap_type": "indirect, but nearly direct", "valence_top_at": "Γ", "conduction_bottom_at": "zone-boundary point k = (0, 0.5, 0)", "least_direct_gap_eV": 1.66, "least_direct_gap_at": "Γ", "band_gap_with_spin_orbit_eV": 1.53, "least_direct_gap_with_spin_orbit_eV": 1.55}, "ground_state": {"method": "r²SCAN", "program": "dft", "energy_above_hull_meV_per_atom": 5, "band_gap_eV": 1.08, "band_gap_with_spin_orbit_eV": 0.94, "magnetic_order": "none"}, "notes_on_the_results": {"notes": ["The remaining notes are on the crystal's structure and ground state.", "The ground state's band edges weren't searched for again with spin–orbit coupling, so its gap with that may be too wide."]}, "run_times": {"this_property": ["HSE06 single point with band energies (24 atoms, 48 k-points, bands at 5 k-points): 65 s on 32 vCPUs (AMD EPYC).", "HSE06 single point (24 atoms, 12 k-points): 35 s on 16 vCPUs (AMD EPYC).", "HSE06+SOC single point (24 atoms, 12 k-points): 2.1 min on 32 vCPUs (AMD EPYC).", "Together these used 1.8 vCPU-hours."]}}